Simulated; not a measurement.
{"formula": "RbMoO3(IO3)", "space_group": "Pna2_1", "property": "point defect", "of": {"defect": "O vacancy", "site": ["O", "4a", 0.0611, 0.5183, 0.9744]}, "method": {"name": "HSE06 supercell at one k-point, with the atoms held where r²SCAN left them after a search in PBEsol, and corrected for its size", "program": "VASP 6.6.1, with our DFT code for the band gap and the permittivities, and pydefect 0.10.1 for the correction", "known_error": "Seven anion vacancies' levels were 0.5 eV from measured ones on average."}, "notes": ["Charges from +2 to 0 were calculated, in a supercell of 72 atoms whose images lie 10.7 Å apart. There, at one mean-value k-point, away from Γ, VASP relaxed ten defect structures with PBEsol, and then, with r²SCAN, the best at each charge that the defect held. A relaxation stops, often at its first step in the second functional, once it is predicted to gain under 4 meV more in the first or 8 meV in the second, and that gain is counted. One that runs out of steps may have up to 50 meV left. The size correction (after Kumagai and Oba) uses a static permittivity of 9 to 22 by axis. Of three sites it is on the one that is lowest at a charge of +2, by 0.42 and 0.46 eV in PBEsol. Its other charges were started only there, and on another site its levels may differ. Of the six sites that O has, only three were calculated.", "VASP then ran HSE06 on three of the defect's structures and on the perfect cell, with the atoms held. Those are the states that were stable in r²SCAN or might become so, and the hybrid hasn't tested any other charge. The valence-band top is the perfect cell's highest level, moved by r²SCAN's step from its k-point to the true top, and the gap of 3.8 eV is HSE06's by our DFT code. These values leave out spin–orbit coupling, which hardly changes the ground state's gap.", "Only the nearest neighbours are listed, so longer bonds may be left out.", "In such a compound of Mo, HSE06's gap may be too wide as well as too narrow, and the levels' depths err with it.", "The remaining notes are on the crystal's structure and ground state.", "The gap in r²SCAN is typically 20 to 30% too narrow, by our tests."], "caution": "Some of these results are doubtful; see the notes after them.", "values": {"host_band_gap_eV": 3.76, "stable_charges": [2, 1, 0], "further_charges_may_be_stable": true, "transition_levels": [{"charges": "+2/+1", "above_valence_band_eV": 2.57, "below_conduction_band_eV": 1.19}, {"charges": "+1/0", "above_valence_band_eV": null, "below_conduction_band_eV": null}]}, "structure": {"cell": {"a": 7.744, "b": 10.315, "c": 7.38}, "sites": [["Rb", "4a", 0.0198, 0.1193, 0], ["Mo", "4a", 0.0073, 0.4697, 0.2326], ["I", "4a", 0.2219, 0.7407, 0.0678], ["O", "4a", 0.0611, 0.5183, 0.9744], ["O", "4a", 0.0717, 0.1556, 0.5623], ["O", "4a", 0.1319, 0.6516, 0.6687], ["O", "4a", 0.1359, 0.6596, 0.2705], ["O", "4a", 0.2016, 0.3916, 0.2653], ["O", "4a", 0.2193, 0.39, 0.684]], "relaxed_in": "r²SCAN", "starting_structure": "a measured one from the Crystallography Open Database"}, "ground_state": {"method": "r²SCAN", "program": "our DFT code", "energy_above_hull_meV_per_atom": 0, "magnetic_order": "none"}, "notes_on_the_results": {"notes": ["As the Fermi level rises through the gap, the defect's charge goes from +2 to +1, then 0. (+2/+1) lies 2.57 eV above the valence-band top and 1.19 eV below the conduction-band bottom. (+1/0) isn't settled: at a charge of 0, a further electron may well be held like the one before it, but this method can't show by how much. It isn't known whether the defect can turn negative.", "Counting from the valence-band top, the study from r²SCAN's energies, in the same gap, has (+2/+1) at 2.62 eV; (+1/0) not settled. That study's energy at a charge of +1 isn't plain r²SCAN's, whose self-interaction tends to spread a carrier. The trapped electron's energy is taken from its orbital, as calculated in the same structure without that carrier.", "At a charge of +2, one O atom nearby moves 2.0 Å, to lie between two empty sites, and then has 2 Mo at 1.87 to 1.97 Å. At a charge of +1, with one unpaired electron and 78% of the atoms' spin on one Mo, one O atom nearby moves 2.0 Å, to lie between two empty sites, and then has 2 Mo at 1.88 to 1.95 Å.", "At a charge of +1, HSE06 leaves a force of 1.2 eV/Å, net of any in the perfect cell, on an atom, so that state might gain up to some tenths of an eV by relaxing. With self-interaction taken out, the study in r²SCAN traps an electron 1.13 eV from the conduction-band bottom, at a charge of +1. Methods can differ by half an eV or more on such a carrier, even on one structure."]}, "run_times": {"this_property": ["Our DFT code, r²SCAN single point (36 atoms, 3×3×3 k-mesh): 49 s on 4 vCPUs (Intel Xeon).", "Our DFT code, HSE06 single point with band energies (36 atoms, 3×3×3 k-mesh, bands at 2 k-points): 3.5 min on 32 vCPUs (Intel Xeon).", "Our DFT code, r²SCAN single point with band energies (36 atoms, 32 k-points, bands at 4 k-points): 21 s on 16 vCPUs (Intel Xeon).", "Our DFT code, r²SCAN DFPT Γ-point phonons, permittivity and Born charges with their ground state (36 atoms, 36 k-points, further k-points of its own for the field's response): 7.3 min on 16 vCPUs (Intel Xeon).", "pydefect, finite-size charge corrections, 17 runs: 2 to 4 s each on 4 vCPUs (Intel Xeon), summing to 38 s.", "Its runs, timed or not, include those on the perfect crystal, and the semilocal search for the defect's structures."]}}